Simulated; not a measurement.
{"material": "amorphous As₁₃Se₇₂Te₁₅", "family": "selector and phase-change alloys", "design": {"base": "Se", "second": "As", "second_percent": 13, "third": "Te", "third_percent": 15, "fourth": null, "fourth_percent": 0}, "nominal_atomic_percent": {"As": 13.0, "Se": 72.0, "Te": 15.0}, "method": "One cell of this glass. A learned potential (a NEP) made a melt of about 100 atoms at 1400 K. The DFT code then cooled it on r²SCAN+rVV10's own forces, from 1200 to 300 K at 14 K/ps under 0.3 GPa, at Γ, with large-core PAW datasets, a cutoff of 300 eV, a smearing of 0.15 eV, steps of 10 fs and a loose convergence of the electrons. It then relaxed the atoms and the volume at 0 K, with its usual datasets. One cell's values scatter about the glass's. The load was chosen to bring six trial glasses near their measured densities when a learned potential cooled them. So fast a quench leaves more disorder than a real glass has, and the composition may really crystallise or unmix. The DFT code calculated the cells in r²SCAN+rVV10 at Γ, without spin. A cell counts as relaxed if no force is over 0.15 eV/Å. A learned potential proposes how the ions follow a strain or a field, and directions in which it slides are pinned. That can leave one cell's modulus a fifth too high. The moduli are Voigt's averages, an upper bound. Neighbours are counted within 0.4 Å of the sum of their covalent radii but not across four-membered rings, and their means are over the atoms. The mean bond length averages each kind of bond's median. The formation energy is from the elements' crystals, in the same build and at the same cutoff but on their own k-meshes, with no correction. The electrons' responses are plain r²SCAN's. ε∞ and the Born charges are by perturbation theory, on a shifted 2×2×2 mesh. The spectrum is the DFT code's, of independent electrons on a 2×2×2 mesh, with the empty bands raised by HSE06's shift. Tauc's line is fitted where α is 100,000 to 400,000 per cm. The index is at 1550 nm, from that spectrum alone. The index leaves out the defects' absorption, below the Tauc gap or under 0.25 eV in r²SCAN. From that cut up to the foot of the range of Tauc's fit, or to 0.2 eV above the cut if that is higher, ε₂ is capped by a curve of Tauc's form, (1 − cut/E)², which is scaled to meet the spectrum there, so that ε₂ falls to zero with no step. That shape is a choice. The cut, and the share of ε₂ that the cap keeps, are the whole glass's. A nearly gapless cell's index can be a fifth from the others'.", "check_against_measurements": "None of these values has been checked against measurements.", "atoms_in_the_cell": {"As": 14, "Se": 74, "Te": 15}, "density_g_per_cm3": 4.474, "youngs_modulus_gpa": null, "mean_coordination": 2.136, "mean_bond_length_angstrom": 2.44, "formation_energy_ev_per_atom": 0.04, "static_dielectric_constant": 10.099, "refractive_index": 2.812, "tauc_gap_ev": 1.474, "bulk_modulus_gpa": null, "shear_modulus_gpa": null, "electronic_dielectric_constant": 8.068, "hse06_gap_between_levels_at_gamma_ev": 1.264, "failures": [], "structure_relaxed_by_dft": {"cubic_cell_side_angstrom": 14.841, "positions_angstrom": {"As": [[12.625, 4.162, 12.388], [5.869, 4.46, 2.345], [13.188, 3.571, 8.841], [8.361, 2.451, 9.011], [13.958, 10.378, 11.479], [11.157, 10.736, 5.297], [2.302, 5.0, 13.64], [14.598, 3.433, 0.88], [13.058, 12.965, 4.246], [11.103, 2.125, 1.813], [7.188, 6.454, 9.585], [3.599, 14.123, 11.434], [14.145, 4.534, 5.567], [8.456, 8.607, 6.047]], "Se": [[12.908, 5.119, 1.405], [0.41, 10.857, 0.619], [12.793, 0.239, 7.156], [6.356, 12.12, 10.852], [4.261, 6.018, 5.618], [0.459, 2.665, 6.657], [6.392, 8.561, 8.706], [5.627, 13.165, 5.323], [7.222, 5.827, 3.844], [10.571, 14.611, 1.965], [0.478, 2.615, 3.04], [2.582, 6.86, 4.203], [4.241, 8.178, 14.396], [7.053, 2.352, 2.278], [6.445, 1.835, 4.491], [12.26, 1.664, 3.902], [5.407, 3.434, 10.367], [11.247, 9.337, 2.155], [8.764, 9.298, 11.922], [1.005, 9.103, 12.206], [6.397, 12.89, 0.874], [7.109, 0.315, 12.534], [11.519, 4.612, 10.291], [2.29, 1.441, 13.724], [1.233, 14.062, 8.599], [10.308, 11.105, 0.981], [6.717, 5.106, 0.16], [2.138, 0.674, 10.131], [4.62, 0.374, 4.65], [13.24, 5.608, 7.524], [5.391, 10.712, 12.616], [0.926, 7.71, 5.695], [7.04, 11.141, 14.214], [2.737, 2.309, 2.434], [3.736, 6.748, 12.638], [7.201, 10.159, 2.984], [13.504, 10.64, 4.712], [14.749, 13.775, 2.744], [14.464, 14.08, 5.854], [10.836, 8.397, 5.579], [13.792, 6.281, 12.868], [5.214, 5.288, 8.928], [12.956, 1.804, 0.248], [11.142, 11.351, 7.704], [5.666, 14.647, 14.277], [14.676, 12.664, 12.115], [10.097, 7.493, 11.073], [14.105, 6.706, 2.646], [13.4, 0.988, 10.894], [11.233, 14.187, 13.099], [8.27, 3.623, 6.899], [2.972, 8.155, 8.677], [6.079, 1.626, 8.942], [7.862, 10.781, 5.159], [3.898, 3.147, 13.658], [0.326, 3.834, 10.273], [2.53, 5.522, 1.128], [2.154, 12.471, 12.55], [11.963, 3.475, 5.385], [10.175, 11.147, 12.01], [11.612, 10.805, 13.823], [9.585, 14.042, 14.728], [10.67, 4.742, 13.755], [2.304, 3.714, 7.603], [14.115, 12.938, 0.68], [9.785, 0.444, 8.719], [2.081, 9.363, 6.821], [2.667, 0.446, 1.056], [8.488, 9.572, 8.273], [8.495, 2.168, 13.257], [14.407, 10.263, 9.121], [3.872, 3.725, 5.821], [12.244, 9.479, 8.613], [4.464, 12.748, 9.621]], "Te": [[9.441, 14.361, 6.354], [8.874, 5.501, 12.103], [6.953, 13.715, 7.408], [2.714, 9.972, 10.461], [10.078, 7.304, 1.071], [4.95, 9.015, 3.497], [0.429, 6.322, 10.73], [6.731, 7.619, 0.242], [9.625, 5.53, 3.09], [1.106, 7.646, 1.152], [9.19, 5.764, 7.886], [13.508, 13.883, 9.41], [3.206, 11.128, 3.587], [10.555, 1.564, 11.836], [2.84, 11.559, 0.905]]}}, "notes_on_the_results": {"why_null": "Values of youngs_modulus_gpa, bulk_modulus_gpa and shear_modulus_gpa that aren't known to be sound are left out."}, "run_times": ["melt and quench on a learned NEP in LAMMPS, and an anneal on PET-MAD-S 1.6, of which only 4 hot melts are used here, 6 runs (97 to 103 atoms): 1,239 to 1,748 s each on 4 vCPUs (AMD EPYC).", "r²SCAN+rVV10 dynamics in the DFT code, for one of a quench's four stages, 16 runs (97 to 103 atoms): 175 to 389 s each on one H100.", "r²SCAN+rVV10 relaxation, 4 runs (97 to 103 atoms): 262 to 370 s each on 8 vCPUs (AMD EPYC, Intel Xeon).", "r²SCAN optical spectrum and HSE06 levels in the DFT code, 4 runs (97 to 103 atoms): 133 to 164 s each on 16 vCPUs (AMD EPYC).", "r²SCAN+rVV10 elastic constants in the DFT code, with the ions' moves proposed by the learned potential PET-MAD-S 1.6, 4 runs (97 to 103 atoms): 164 to 351 s each on 16 vCPUs (AMD EPYC).", "r²SCAN response to a field in the DFT code, 4 runs (97 to 103 atoms): 21 to 29 s each on one H100.", "r²SCAN+rVV10 force constants in the DFT code, along moves proposed by the learned potential PET-MAD-S 1.6, 4 runs (97 to 103 atoms): 142 to 310 s each on 16 vCPUs (AMD EPYC, Intel Xeon)."]}